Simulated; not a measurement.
{"material": "amorphous Ge₈Se₆₅Te₂₇", "nominal_atomic_percent": {"Ge": 8.0, "Se": 65.0, "Te": 27.0}, "how_its_cells_were_made": "A learned potential (a NEP) cooled 6 melts of about 100 atoms (starting temperature 1200 K) at 0.7 K/ps, under 0.3 GPa, and another, PET-MAD, annealed them. VASP, in r²SCAN+rVV10 without spin, then relaxed each glass's atoms and volume at 0 K. The melts were cooled under a load, which was chosen to bring six trial glasses near their measured densities. So fast a quench leaves more disorder than a real glass has, and the composition may really crystallise or unmix.", "cell": "Number 5 of 5. One cell's values scatter about the glass's.", "atoms_in_the_cell": {"Ge": 8, "Se": 65, "Te": 27}, "structure": {"method": "A learned potential's quench, last relaxed in r²SCAN+rVV10 by our DFT code.", "cubic_cell_side_angstrom": 14.887, "positions_angstrom": {"Ge": [[8.13, 12.76, 8.43], [9.97, 14.01, 13.77], [2.55, 13.66, 5.2], [11.54, 3.98, 7.57], [3.63, 7.82, 6.84], [6.28, 3.23, 3.19], [8.84, 5.18, 8.39], [14.17, 10.35, 11.23]], "Se": [[9.38, 7.31, 11.73], [9.44, 4.06, 6.4], [11.98, 4.27, 2.49], [1.31, 6.18, 2.67], [10.25, 10.73, 6.27], [4.95, 11.29, 11.1], [9.07, 13.46, 4.46], [2.01, 14.83, 7.18], [1.09, 1.23, 14.65], [10.24, 11.63, 13.76], [11.61, 2.06, 2.99], [5.92, 3.97, 5.45], [1.22, 5.93, 5.02], [5.3, 8.62, 8.38], [3.24, 5.68, 9.78], [1.01, 11.07, 12.67], [8.03, 10.85, 6.99], [10.72, 7.91, 0.81], [8.22, 8.44, 9.93], [13.44, 10.69, 7.93], [6.52, 6.24, 5.42], [4.31, 3.76, 1.9], [4.4, 13.02, 12.68], [2.58, 0.27, 3.31], [11.41, 9.54, 8.0], [9.87, 7.97, 3.08], [14.0, 9.55, 1.37], [12.1, 4.36, 0.03], [12.51, 9.37, 12.65], [13.13, 5.59, 7.03], [5.05, 1.34, 10.5], [1.99, 9.44, 6.78], [0.72, 12.15, 4.91], [9.56, 14.51, 7.83], [8.72, 14.81, 0.79], [4.0, 9.38, 12.11], [14.36, 2.09, 8.63], [5.72, 8.32, 13.29], [10.67, 4.48, 9.76], [6.46, 0.91, 3.3], [13.99, 0.89, 10.58], [13.54, 12.15, 9.8], [14.33, 4.5, 10.98], [5.58, 2.88, 12.22], [6.92, 6.32, 1.66], [3.12, 5.53, 7.46], [9.08, 12.0, 10.5], [4.32, 12.49, 1.42], [4.67, 12.57, 5.24], [6.98, 1.65, 13.67], [11.76, 12.62, 1.86], [6.71, 4.54, 9.14], [4.69, 7.52, 4.7], [8.14, 4.36, 2.26], [2.23, 2.82, 13.24], [11.17, 6.83, 4.57], [2.98, 8.82, 1.04], [13.23, 8.23, 4.93], [1.13, 7.62, 11.8], [0.32, 13.31, 12.49], [0.06, 8.52, 9.89], [5.88, 13.49, 8.77], [8.97, 7.5, 7.9], [12.11, 0.23, 13.93], [12.42, 1.8, 7.27]], "Te": [[4.38, 11.68, 7.59], [14.67, 3.88, 5.58], [7.7, 11.46, 14.04], [2.51, 2.6, 4.42], [13.61, 13.22, 14.78], [9.39, 2.41, 13.0], [13.05, 2.62, 12.27], [5.37, 5.13, 0.02], [5.61, 6.68, 10.08], [12.75, 10.25, 3.61], [7.94, 0.53, 5.54], [3.09, 14.79, 11.41], [2.11, 11.47, 1.34], [1.94, 5.09, 14.21], [5.38, 9.3, 0.81], [8.1, 14.03, 11.7], [14.0, 7.06, 1.66], [0.41, 2.92, 1.6], [3.66, 1.84, 6.84], [2.0, 10.17, 3.96], [9.4, 1.26, 10.32], [11.69, 13.75, 4.12], [10.0, 5.77, 14.51], [14.3, 6.08, 13.0], [14.01, 0.97, 3.08], [7.84, 12.6, 1.68], [11.8, 7.52, 11.01]]}}, "density": {"method": "The volume that VASP's r²SCAN+rVV10 gave after the learned potential's quench.", "known_error": "It was about 4% under the measured density in 32 chalcogenide glasses and films.", "g_per_cm3": 4.61}, "thermal_conductivity": {"method": "Calculated by the harmonic theory of Allen and Feldman, in r²SCAN+rVV10 without spin, by our plane-wave PAW DFT code. That relaxed the cell's atoms again at its volume, to 0.003 eV/Å, and found its force constants by perturbation theory, at 300 eV and Γ. They were interpolated to 4×4×4 wavevectors, with the long-ranged forces of the Born charges. A mode's diffusivity sums its couplings to the others by the heat flux, and we gave that sum's delta function a Gaussian's standard deviation of 0.33 meV, which is four spacings of the lower half of the modes. The modes have Bose–Einstein statistics, and the structure is frozen at every temperature. Anharmonicity, the long free paths of sound waves, any electrons' heat and a film's interfaces are left out.", "known_error": "It usually reads low, and it failed its check on changes. For about 35 chalcogenide glasses and films at room temperature, it gave a median of about 0.75 of the measured value, and 0.6 to 1.15 for eight in ten. Most bulk selenides read about 0.7, as did Ge₂Sb₂Te₅, the best-measured film, while one laboratory's films and two Te-rich glasses mostly read high. It followed the changes among bulk Ge–Ga–Se glasses, but among like tellurides it did worse than assuming none. Other temperatures are unchecked, and many such glasses soften or crystallise below 600 K.", "cautions": ["Some of these results are doubtful; see the notes after them."], "at_300_k_w_per_m_k": 0.119, "along_x_y_and_z_at_300_k_w_per_m_k": [0.122, 0.122, 0.113], "by_temperature_w_per_m_k": {"100 K": 0.112, "150 K": 0.116, "200 K": 0.118, "250 K": 0.119, "300 K": 0.119, "400 K": 0.119, "500 K": 0.12, "600 K": 0.12}, "notes_on_the_results": {"cautions": ["In this cell, some interpolated modes away from Γ are imaginary, and are left out."]}}, "dielectric_response": {"method": "Perturbation theory in r²SCAN+rVV10 by our DFT code, on one shifted k-point, with the ions' part from the harmonic modes at Γ. One soft mode can dominate that part in a cell.", "known_error": "These weren't checked against measurements, and defect levels in a quenched cell's gap can inflate them. In 99 chalcogenide cells the electronic constant was a median 6% above that of a method in VASP, and the static one 9%.", "electronic_dielectric_constant": 9.63, "static_dielectric_constant": 16.8, "mean_born_charges_e": {"Ge": 2.43, "Se": -0.67, "Te": 0.89}}, "notes_on_the_results": {"remarks": ["One melt gave no relaxation. The relaxation stalled."]}, "run_times": ["r²SCAN+rVV10 relaxation, perturbation theory with a field and Allen–Feldman sums in our DFT code (100 atoms): 2,787 s on 16 vCPUs (AMD EPYC)."]}